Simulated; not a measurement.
{"material": "amorphous SiO₂/largely crystalline HfO₂ with an oxide layer of 75% Ti and 25% Ce", "family": "dipole layers between amorphous silica and largely crystalline hafnia", "design": {"dopant": "Ti", "codopant": "Ce", "share": 25}, "added_cations_1e14_per_cm2": {"Ce": 1.81, "Ti": 5.44}, "method": "Learned potentials made this structure. NEP89 quenched the two films, and PET-MAD relaxed them, and then, with every mass set to 25 u, melted the middle of the stack at 5000 K, held it at 3200 K for 4.5 ps, cooled it to 1400 K in 9 ps and then to 100 K, and relaxed it. r²SCAN at 500 eV (PAW, Γ point, dipole correction) then relaxed it for up to 12 steps, towards 0.12 eV/Å. Atoms tagged 0 stayed where the potentials put them, and those tagged 2 moved as one body. The undoped stacks' and crystalline oxides' values were calculated beforehand in the DFT code, with the same PAW files. A threshold shift is the vacuum step of a blank, which is the same stack with a layer of HfO₂, less this stack's.", "check_against_measurements": "This method missed its check: for six elements, differences between mean shifts were 0.32 V off, where 0.25 was allowed and predicting no change gives 0.44. That supports a large change's direction, and not its size. The other quantities are unchecked. No measured shift was compared for Ce. Measured with Ti alone, in other stacks: about +0.25 V for 1 nm of its oxide (Maeng et al., Applied Physics Letters 96, 082905, 2010).", "limits": "There is no silicon channel, gate metal or fixed charge, and the layer was put at the interface by hand. The potentials have no explicit long-range electrostatics. PET-MAD's energies favour large dipoles more than r²SCAN's do, so it probably exaggerates differences between layers. The slab's free faces can set its gap. The melt's height is fixed by an assumed volume for each oxide, which the added thickness mostly repeats.", "note": "This is one small glass. Its step scatters from glass to glass by 0.6 to 1.2 V, depending on the layer, so only the mean of many is a prediction. A state's shares are as the DFT code divides it among the atoms, and another division would give other shares.", "zero_of_the_shifts": "The blank only adds HfO₂ to HfO₂, which should shift nothing, yet its vacuum step lies 0.26 ± 0.05 V from that of the stack with no layer, for an unknown cause. So the zero of these shifts is unsure by about that much, and those from the blank were mostly more negative than the measured ones.", "threshold_shift_of_all_cells_V": {"mean": -0.278, "standard_error": 0.061, "cells": 122, "mean_from_the_stack_with_no_layer": -0.015}, "r2SCAN": {"vacuum_step_hafnia_less_silica_eV": -1.375, "slab_gap_eV": 1.26, "highest_filled_state_shares": {"Si": 0.0, "O": 0.95, "Hf": 0.05, "Ce": 0.0, "Ti": 0.0}, "lowest_empty_state_shares": {"Si": 0.0, "O": 0.04, "Hf": 0.0, "Ce": 0.96, "Ti": 0.0}, "threshold_shift_V": -0.929, "largest_force_left_eV_per_angstrom": 0.114, "dopants": {"Ce": {"effective_coordination_number": 4.68, "oxygen_bond_angstrom": 2.217, "share_of_its_oxygens_on_Si": 0.4, "share_of_its_oxygens_on_Hf": 0.7}, "Ti": {"effective_coordination_number": 4.21, "oxygen_bond_angstrom": 1.85, "share_of_its_oxygens_on_Si": 0.55, "share_of_its_oxygens_on_Hf": 0.32}}, "Si_O_Si_bridges": 37, "oxygens_on_one_Si": 22, "O_O_bonds": 0}, "structure_from_the_learned_potentials": {"cell_angstrom": [10.5, 10.5, 29.0], "elements": "Si O Si Si Si O O Si O O Si O O O O O Si O Si O O O O Si O Si Si O O O O Si O O O Si Si Si O O O Si Si Si Si O Si O O O O O O Si O O Si O O O O O O O O O Si O O Si O O Hf Hf O O O O Hf O Hf O O O O O O O Hf O O O O Hf Hf O O O Hf Hf O O Hf Hf O O O Hf O O O O O O O Hf Hf O Hf O O O O O O O O Hf O Hf O Hf Hf O O Hf O Hf O Hf O Hf Hf O Ce O O Ti O Ti O O O Ti Ti O O O O Ti O Ce O Ti O O O O", "tags": "000101000001100001110101011000110100001110110110101011000011010011101011212221211122111211212222122122212211221122212211112211121211211221221111111111111111111111111111", "positions_angstrom": [[4.517, 4.554, 6.111], [3.075, 4.313, 6.805], [4.161, 9.939, 6.129], [5.625, 7.341, 10.686], [8.043, 7.101, 6.194], [4.487, 0.501, 10.08], [4.951, 3.144, 5.455], [3.866, 0.668, 8.609], [1.1, 3.578, 8.472], [8.564, 9.489, 8.56], [5.426, 1.963, 6.472], [7.21, 0.526, 10.21], [9.767, 3.501, 10.422], [9.339, 2.092, 8.2], [1.422, 2.11, 6.364], [8.844, 5.83, 5.598], [1.598, 0.598, 6.945], [5.902, 6.971, 12.251], [5.784, 1.167, 10.802], [6.6, 8.54, 10.227], [9.036, 8.365, 6.256], [7.505, 5.892, 13.975], [6.899, 2.22, 7.038], [7.252, 4.375, 19.265], [2.257, 0.732, 8.423], [9.841, 9.176, 13.843], [7.857, 9.519, 9.982], [7.51, 6.721, 7.692], [4.508, 1.939, 7.826], [8.569, 0.456, 6.303], [2.362, 2.391, 14.244], [10.274, 7.93, 11.365], [5.689, 4.797, 7.218], [0.386, 8.86, 12.596], [2.621, 10.382, 5.909], [6.006, 6.187, 7.991], [9.541, 4.578, 6.313], [8.461, 1.982, 6.818], [5.868, 6.128, 9.604], [10.193, 5.385, 15.453], [9.135, 8.938, 10.809], [9.264, 9.726, 7.093], [4.342, 3.565, 11.624], [2.112, 1.742, 12.758], [1.624, 3.633, 6.918], [2.308, 0.157, 12.797], [0.021, 0.68, 15.978], [5.227, 0.574, 5.657], [5.112, 3.812, 13.049], [0.638, 4.596, 6.054], [0.627, 2.134, 12.23], [5.017, 7.252, 7.27], [9.494, 6.731, 12.13], [6.237, 6.996, 13.85], [9.304, 4.631, 7.947], [4.519, 5.859, 5.12], [5.155, 7.275, 5.643], [0.322, 10.137, 7.137], [6.478, 8.403, 14.553], [5.915, 0.745, 12.371], [6.736, 7.377, 5.259], [3.223, 1.609, 18.303], [4.384, 8.617, 5.222], [4.37, 9.854, 7.768], [1.006, 7.314, 10.506], [3.172, 2.457, 11.772], [9.804, 3.007, 11.985], [8.979, 3.137, 5.796], [9.754, 7.736, 14.625], [10.008, 3.449, 8.832], [4.044, 7.699, 10.52], [8.498, 2.101, 12.358], [3.651, 2.989, 22.359], [1.977, 7.071, 19.617], [8.894, 1.578, 21.874], [3.653, 1.617, 23.834], [1.904, 4.107, 22.057], [2.434, 6.058, 15.955], [0.152, 2.992, 22.355], [7.214, 2.933, 20.084], [5.072, 1.748, 19.364], [1.248, 3.584, 17.575], [5.4, 1.578, 21.873], [3.649, 6.876, 23.805], [4.0, 0.487, 15.929], [5.805, 4.641, 18.613], [7.044, 1.469, 14.835], [1.906, 9.364, 22.045], [5.282, 6.402, 19.755], [5.778, 7.271, 18.04], [7.152, 4.437, 23.878], [1.066, 5.31, 19.696], [3.648, 4.434, 23.88], [0.155, 8.247, 22.326], [5.4, 5.585, 23.443], [8.9, 4.104, 22.063], [4.123, 8.463, 16.579], [3.657, 9.673, 23.864], [8.904, 0.322, 23.451], [10.458, 9.247, 18.21], [5.399, 4.105, 22.068], [0.154, 4.437, 23.872], [7.154, 8.243, 22.33], [7.494, 1.352, 16.873], [0.151, 6.877, 23.797], [5.397, 6.832, 21.851], [3.718, 3.095, 20.229], [8.758, 6.84, 19.71], [5.409, 9.361, 22.048], [1.904, 6.836, 21.847], [1.982, 8.942, 18.676], [7.195, 5.561, 20.388], [7.149, 1.619, 23.835], [0.156, 9.674, 23.864], [0.154, 1.618, 23.825], [9.026, 1.488, 19.801], [3.656, 8.244, 22.327], [7.149, 6.877, 23.806], [4.226, 6.182, 16.703], [3.768, 7.755, 20.288], [5.248, 6.174, 14.87], [1.274, 0.218, 16.922], [8.896, 6.833, 21.848], [7.158, 9.674, 23.869], [5.861, 2.139, 17.619], [3.485, 5.931, 18.615], [10.25, 0.028, 19.627], [1.903, 5.585, 23.436], [7.413, 0.446, 19.029], [7.149, 2.991, 22.36], [0.124, 2.775, 20.23], [6.651, 9.125, 18.457], [8.901, 5.585, 23.438], [0.511, 7.278, 17.514], [7.053, 8.028, 20.222], [5.407, 0.323, 23.452], [1.907, 1.58, 21.872], [9.765, 3.873, 16.837], [8.904, 9.362, 22.046], [1.907, 0.323, 23.45], [7.865, 3.6, 16.066], [1.797, 3.543, 19.508], [3.244, 10.103, 17.662], [4.845, 10.221, 18.979], [2.872, 2.564, 16.219], [4.399, 4.142, 16.208], [8.594, 8.274, 18.274], [7.527, 0.841, 13.206], [2.533, 7.183, 12.731], [9.313, 5.885, 13.726], [0.023, 7.86, 20.1], [10.392, 2.262, 15.747], [0.029, 10.46, 14.545], [2.71, 6.616, 11.1], [2.423, 8.936, 13.486], [5.504, 2.788, 10.706], [6.543, 10.004, 16.653], [9.294, 10.499, 16.82], [1.704, 8.486, 15.084], [5.079, 9.459, 15.366], [3.593, 4.935, 11.109], [6.165, 3.914, 14.836], [9.713, 4.269, 12.998], [0.882, 6.959, 15.811], [8.429, 9.763, 13.312], [4.157, 9.098, 13.851], [8.938, 2.375, 18.006], [8.64, 4.974, 18.516]]}, "structure_after_r2SCAN": {"cell_angstrom": [10.5, 10.5, 29.0], "elements": "Si O Si Si Si O O Si O O Si O O O O O Si O Si O O O O Si O Si Si O O O O Si O O O Si Si Si O O O Si Si Si Si O Si O O O O O O Si O O Si O O O O O O O O O Si O O Si O O Hf Hf O O O O Hf O Hf O O O O O O O Hf O O O O Hf Hf O O O Hf Hf O O Hf Hf O O O Hf O O O O O O O Hf Hf O Hf O O O O O O O O Hf O Hf O Hf Hf O O Hf O Hf O Hf O Hf Hf O Ce O O Ti O Ti O O O Ti Ti O O O O Ti O Ce O Ti O O O O", "tags": "000101000001100001110101011000110100001110110110101011000011010011101011212221211122111211212222122122212211221122212211112211121211211221221111111111111111111111111111", "positions_angstrom": [[4.517, 4.554, 6.111], [3.075, 4.313, 6.805], [4.161, 9.939, 6.129], [5.632, 7.366, 10.687], [8.043, 7.101, 6.194], [4.484, 0.522, 10.084], [4.951, 3.144, 5.455], [3.866, 0.668, 8.609], [1.1, 3.578, 8.472], [8.564, 9.489, 8.56], [5.426, 1.963, 6.472], [7.202, 0.546, 10.204], [9.748, 3.555, 10.417], [9.339, 2.092, 8.2], [1.422, 2.11, 6.364], [8.844, 5.83, 5.598], [1.598, 0.598, 6.945], [5.919, 7.033, 12.26], [5.783, 1.201, 10.79], [6.603, 8.563, 10.224], [9.036, 8.365, 6.256], [7.512, 5.977, 13.997], [6.899, 2.22, 7.038], [7.236, 4.572, 19.216], [2.257, 0.732, 8.423], [9.836, 9.278, 13.827], [7.859, 9.541, 9.981], [7.51, 6.721, 7.692], [4.508, 1.939, 7.826], [8.569, 0.456, 6.303], [2.341, 2.445, 14.225], [10.296, 7.991, 11.361], [5.689, 4.797, 7.218], [0.382, 8.944, 12.587], [2.621, 10.382, 5.909], [6.006, 6.187, 7.991], [9.541, 4.578, 6.313], [8.461, 1.982, 6.818], [5.865, 6.15, 9.609], [10.233, 5.509, 15.432], [9.139, 8.978, 10.813], [9.264, 9.726, 7.093], [4.361, 3.613, 11.603], [2.101, 1.818, 12.733], [1.624, 3.633, 6.918], [2.294, 0.231, 12.74], [0.014, 0.828, 15.946], [5.227, 0.574, 5.657], [5.152, 3.851, 13.024], [0.638, 4.596, 6.054], [0.622, 2.218, 12.204], [5.017, 7.252, 7.27], [9.537, 6.786, 12.141], [6.253, 7.087, 13.855], [9.304, 4.631, 7.947], [4.519, 5.859, 5.12], [5.155, 7.275, 5.643], [0.322, 10.137, 7.137], [6.477, 8.498, 14.559], [5.899, 0.797, 12.367], [6.736, 7.377, 5.259], [3.208, 1.774, 18.272], [4.384, 8.617, 5.222], [4.37, 9.854, 7.768], [1.033, 7.384, 10.511], [3.18, 2.522, 11.761], [9.784, 3.073, 11.978], [8.979, 3.137, 5.796], [9.745, 7.84, 14.614], [10.008, 3.449, 8.832], [4.052, 7.746, 10.546], [8.483, 2.154, 12.325], [3.634, 3.195, 22.333], [1.966, 7.248, 19.604], [8.877, 1.784, 21.848], [3.636, 1.823, 23.807], [1.887, 4.313, 22.031], [2.445, 6.225, 15.962], [0.135, 3.198, 22.328], [7.177, 3.133, 20.039], [5.086, 1.928, 19.338], [1.252, 3.718, 17.556], [5.382, 1.784, 21.847], [3.632, 7.083, 23.778], [3.997, 0.622, 15.909], [5.816, 4.872, 18.524], [7.019, 1.624, 14.803], [1.889, 9.57, 22.019], [5.274, 6.609, 19.738], [5.757, 7.477, 18.019], [7.134, 4.644, 23.851], [1.068, 5.478, 19.662], [3.631, 4.641, 23.853], [0.138, 8.453, 22.299], [5.382, 5.791, 23.417], [8.883, 4.31, 22.036], [4.097, 8.604, 16.558], [3.64, 9.879, 23.837], [8.887, 0.528, 23.425], [10.437, 9.423, 18.198], [5.382, 4.311, 22.041], [0.136, 4.643, 23.846], [7.137, 8.45, 22.303], [7.482, 1.51, 16.847], [0.134, 7.083, 23.771], [5.38, 7.038, 21.825], [3.725, 3.284, 20.191], [8.749, 7.019, 19.692], [5.392, 9.568, 22.022], [1.887, 7.043, 21.821], [1.956, 9.114, 18.648], [7.18, 5.745, 20.353], [7.132, 1.825, 23.808], [0.139, 9.881, 23.837], [0.136, 1.824, 23.798], [9.01, 1.677, 19.784], [3.638, 8.45, 22.301], [7.132, 7.083, 23.78], [4.234, 6.31, 16.71], [3.758, 7.957, 20.252], [5.254, 6.267, 14.869], [1.293, 0.401, 16.867], [8.878, 7.039, 21.822], [7.141, 9.88, 23.842], [5.852, 2.31, 17.575], [3.481, 6.105, 18.609], [10.216, 0.207, 19.604], [1.886, 5.791, 23.41], [7.385, 0.643, 19.01], [7.132, 3.197, 22.334], [0.098, 2.971, 20.2], [6.656, 9.301, 18.439], [8.884, 5.791, 23.412], [0.489, 7.446, 17.479], [7.035, 8.21, 20.195], [5.389, 0.529, 23.426], [1.89, 1.787, 21.846], [9.778, 4.022, 16.83], [8.887, 9.568, 22.02], [1.89, 0.529, 23.423], [7.88, 3.737, 16.024], [1.79, 3.706, 19.498], [3.243, 10.249, 17.655], [4.84, 10.404, 18.938], [2.84, 2.674, 16.209], [4.367, 4.259, 16.16], [8.586, 8.454, 18.26], [7.508, 0.922, 13.203], [2.528, 7.227, 12.755], [9.331, 5.957, 13.737], [0.009, 8.04, 20.07], [10.373, 2.411, 15.723], [-0.0, 10.577, 14.527], [2.719, 6.666, 11.118], [2.431, 9.019, 13.446], [5.508, 2.824, 10.681], [6.542, 10.157, 16.623], [9.292, 10.665, 16.808], [1.698, 8.634, 15.046], [5.069, 9.582, 15.348], [3.626, 4.995, 11.112], [6.164, 4.041, 14.834], [9.681, 4.319, 13.01], [0.882, 7.104, 15.793], [8.416, 9.843, 13.296], [4.161, 9.196, 13.831], [8.932, 2.536, 17.977], [8.647, 5.144, 18.485]]}, "run_times": ["melt and quench of 2 cells with the learned potential PET-MAD, 64 runs (168 atoms): 2,931 to 5,860 s each on 4 vCPUs (AMD EPYC).", "r²SCAN relaxation, 128 runs (168 atoms): 215 to 11,271 s each on 16 vCPUs (AMD EPYC, Intel Xeon).", "HSE06 single point, 4 runs (168 atoms): 455 to 694 s each on 16 vCPUs (AMD EPYC)."]}